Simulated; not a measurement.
{"formula": "SrHgCdF6", "space_group": "P-31c", "property": "orbital make-up of the electronic states", "method": {"name": "r²SCAN, with Löwdin's projections of the states", "program": "our DFT code", "known_error": "In our tests on 61 crystals, our DFT code and VASP agreed within 0.05 eV on a centre and 1 point on a share nine times in ten, but another choice of orbitals often changes a share by 10 to 60% of itself, and typically moves a centre by 0.1 eV, or by 0.3 for an early metal's d and 0.7 for a metal's p."}, "notes": ["Our DFT code projects the states on free atoms' orbitals, made orthogonal by Löwdin's method, and our own script averages over energy, so counts and shares are approximate.", "A shell's centre is the mean energy of the middle 80% of its filled states, over all its element's atoms, and its marks are the means around their 10% and 90% points. Its count includes its share of the bonds, so a formally empty shell has one too.", "What a shell has below the lowest energy that is counted, as in the 2s bands of N, O and F, is left out, so its count can be short.", "In our tests against measurement (in arXiv:1505.05245 and arXiv:2007.11150), r²SCAN put the d states of Zn and Cd 1.6 to 3.2 eV too high.", "Energies are from the valence-band top, and states are counted down to −12 eV, or −17 for Hg 5d and Cd 4d. A shell may have gaps between its marks, so its centre is a mean and needn't be a level. Weight in a distant band can pull a mark far out, and the centre too.", "The shares of the highest filled and the lowest empty state are means over any states that are degenerate with them. Those within 0.3 eV can differ, since a flatter band nearby can outweigh that state.", "The empty d shell of Sr is projected on for the shares, and not for the counts.", "The d shell of Sr is wide enough to take in part of the neighbours' states, so its weight in the filled states can be too high.", "These states are calculated without spin–orbit coupling, which would split Hg 5d.", "The remaining notes are on the crystal's structure and ground state.", "The gap of a halide in r²SCAN is typically 25 to 35% too narrow, by our tests.", "With spin–orbit coupling a gap in r²SCAN is usually too narrow, so it needn't be nearer the real one than the gap without."], "caution": "Some of these results are doubtful; see the notes after them.", "values": {"filled_shells": {"Hg 5d": {"electrons_per_atom": 9.9, "centre_eV": -3.41, "lower_mark_eV": -4.5, "upper_mark_eV": -0.5}, "Cd 4d": {"electrons_per_atom": 10.0, "centre_eV": -4.98, "lower_mark_eV": -5.4, "upper_mark_eV": -2.2}, "F 2p": {"electrons_per_atom": 5.8, "centre_eV": -1.88, "lower_mark_eV": -4.0, "upper_mark_eV": -0.5}}, "shares_within_0.3_eV_of_the_valence_band_top_percent": {"F 2p": 66, "Hg 5d": 30, "Cd 4d": 2, "Sr 4d": 1, "the rest": 1}, "shares_within_0.3_eV_of_the_conduction_band_bottom_percent": {"F 2p": 15, "the rest": 84}, "shares_of_the_highest_filled_state_percent": {"F 2p": 69, "Hg 5d": 26, "Cd 4d": 4, "the rest": 1}, "shares_of_the_lowest_empty_state_percent": {"F 2p": 13, "the rest": 87}}, "structure": {"cell": {"a": 5.931, "c": 10.057}, "sites": [["Sr", "2b", 0, 0, 0], ["Hg", "2c", "1/3", "2/3", 0.25], ["Cd", "2d", "2/3", "1/3", 0.25], ["F", "12i", 0.0101, 0.346, 0.6349]], "relaxed_in": "r²SCAN", "starting_structure": "a calculated one from the Alexandria database"}, "ground_state": {"method": "r²SCAN", "program": "our DFT code", "energy_above_hull_meV_per_atom": 80, "magnetic_order": "none"}, "notes_on_the_results": {"notes": ["The rest of the states lies in shells that aren't named, such as most elements' outer s, or in no orbital, as between the atoms. At the conduction-band bottom it is so large that the named shells are a poor description. Most metals' empty p shells aren't projected on, so their neighbours' counts and shares take in part of that weight."]}, "run_times": {"this_property": ["Our DFT code, r²SCAN single point with density of states, 2 runs (18 atoms, 75 k-points, 726-point k-mesh for the density of states): 21 to 33 s each on 16 vCPUs (Intel Xeon).", "Of these, the runs added for the analysis of the shells (methods run: r²SCAN) used 8.8 vCPU-minutes.", "Of these, the runs added for the analysis of the band edges (methods run: r²SCAN) used 5.6 vCPU-minutes.", "A calculation may also rest on runs that weren't added for it."]}}